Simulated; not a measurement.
{"formula": "K2PtBr6", "space_group": "C2/m", "property": "effective masses", "method": {"name": "r²SCAN+rVV10 without spin–orbit coupling or phonons, as the bare bands' conductivity masses, averaged over each edge's carriers at 300 K", "program": "The DFT code and BoltzTraP2 26.3.1", "known_error": "In our tests against HSE06 with spin–orbit coupling, r²SCAN's mean masses were 8% off for the electrons of 12 semiconductors and 13% off for the holes of nine, which were mostly too light."}, "notes": ["A carrier's mass is the harmonic mean over directions.", "The distance to the next band is the least at one k-point, among the states within 0.1 eV of the edge.", "Spin–orbit coupling on its heavy atoms can change the masses markedly.", "Coordinates of k are in the reciprocal axes of the conventional cell.", "The remaining notes are on the crystal's structure and ground state.", "In our tests on compounds of Rh, Ir, Pd, Pt or Au with oxygen or a halogen, the gap in r²SCAN+rVV10 was typically 30 to 50% narrower than HSE06's, which may itself be too wide."], "values": {"electron_mass_mₑ": 0.6, "electron_masses_by_direction_mₑ": {"at 4° from c": 0.66, "across that direction": 0.57}, "electron_density_of_states_mass_mₑ": 0.8, "effective_density_of_conduction_states_at_300_K_per_cm3": 1.8e+19, "conduction_bottom_at": "zone-boundary point k = (1, 0, 0)", "distance_to_the_next_conduction_band_eV": 0.93, "hole_mass_mₑ": 2.0, "hole_masses_by_direction_mₑ": {"at 12° from the normal to the bc plane": 1.8, "along b": 2.0, "at 12° from c": 2.2}, "hole_density_of_states_mass_mₑ": 3.4, "effective_density_of_valence_states_at_300_K_per_cm3": 1.6e+20, "valence_top_at": "Γ", "distance_to_the_next_valence_band_eV": 0.01}, "structure": {"cell": {"a": 12.329, "b": 7.224, "c": 7.405, "beta": 126.14}, "sites": [["K", "4i", 0.2489, 0, 0.7436], ["Pt", "2a", 0, 0, 0], ["Br", "4i", 0.2463, 0, 0.2928], ["Br", "8j", 0.0265, 0.2416, 0.7904]], "relaxed_in": "r²SCAN+rVV10", "starting_structure": "a calculated one from the Open Quantum Materials Database"}, "ground_state": {"method": "r²SCAN+rVV10", "program": "dft", "energy_above_hull_meV_per_atom": 0, "magnetic_order": "none"}, "run_times": {"this_property": ["r²SCAN+rVV10 single point with band energies, 5 runs (9 atoms, 45 k-points): from 7 s (bands at 320 k-points) to 19 s (bands at 291 k-points) on 16 vCPUs, summing to 67 s.", "BoltzTraP2, band interpolation and Boltzmann transport (9 atoms, 7 bands, 569 irreducible k-points): 6 s on 4 vCPUs (AMD EPYC).", "Together these used 18 vCPU-minutes."]}}